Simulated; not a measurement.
{"formula": "MoNF3", "space_group": "P-1", "property": "band gap under pressure", "method": {"name": "r²SCAN+rVV10, from cells of slightly less and more volume with the shape and atoms relaxed, at 0 K", "program": "dft", "known_error": "In our tests of r²SCAN on nine mostly stiff crystals without moments, the gap's dE/d ln V was on average 1.0 eV from the measured one and its dE/dP 7 meV per GPa, though a soft crystal's error per GPa can be many times that."}, "notes": ["Its molecules, chains or layers are only weakly bound to one another, so the modulus, and any slope per GPa, is rough.", "The remaining notes are on the crystal's structure and ground state.", "The gap of a halide in r²SCAN+rVV10 is typically 25 to 35% too narrow, by our tests."], "caution": "Some of these results are doubtful; see the notes after them.", "structure": {"cell": {"a": 5.237, "b": 7.851, "c": 7.93, "alpha": 67.55, "beta": 80.85, "gamma": 79.48}, "sites": [["Mo", "2i", -0.0101, 0.1323, 0.1379], ["Mo", "2i", 0.3176, 0.4709, 0.7175], ["N", "2i", 0.1895, 0.6906, 0.8126], ["N", "2i", 0.1722, 0.3104, 0.8956], ["F", "2i", 0.0521, 0.6, 0.5728], ["F", "2i", 0.1291, 0.0738, 0.6791], ["F", "2i", 0.218, 0.9041, 0.0267], ["F", "2i", 0.2942, 0.1063, 0.2399], ["F", "2i", 0.3721, 0.529, 0.1994], ["F", "2i", 0.5315, 0.6669, 0.4366]], "relaxed_in": "r²SCAN+rVV10", "starting_structure": "a calculated one from the Open Quantum Materials Database"}, "values": {"gap_slope_with_pressure_meV_per_GPa": -23.6, "gap_slope_with_log_volume_eV": 0.36, "least_direct_gap_slope_with_log_volume_eV": 0.42, "hydrostatic_bulk_modulus_GPa": 15.3}, "ground_state": {"method": "r²SCAN+rVV10", "program": "dft", "energy_above_hull_meV_per_atom": 84, "band_gap_eV": 2.72, "magnetic_order": "none"}, "notes_on_the_results": {"notes": ["With 2% less and more volume (steps of 0.02 in ln V), and the shape and atoms relaxed, the pressure changes by +0.34 and −0.28 GPa, which is a bulk modulus of 15.3 GPa. Each 1% of volume changes a by 0.54%, b by 0.08% and c by 0.44%, and the angles too.", "The r²SCAN+rVV10 gap changes by −8 meV when squeezed and by +7 meV when stretched, so dE/d ln V is 0.36 eV and dE/dP is −23.6 meV per GPa.", "The least direct gap changes by −8 meV when squeezed and by +9 meV when stretched, so its dE/d ln V is 0.42 eV and its dE/dP is −27.6 meV per GPa.", "A slope of under 1 eV in the volume is within the method's error, so even its sign is unsure."]}, "run_times": {"this_property": ["r²SCAN+rVV10 relaxation in a fixed cell, 11 runs (20 atoms, 150 k-points): from 15 s (1 step) to 53 s (6 steps) on 16 vCPUs (AMD EPYC), summing to 7.0 min.", "r²SCAN+rVV10 single point with band energies, 3 runs (20 atoms, 36 k-points, bands at 84 k-points): 11 to 13 s each on 16 vCPUs (AMD EPYC), summing to 36 s.", "Together these used 2.0 vCPU-hours."]}}